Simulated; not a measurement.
{"material": "amorphous Y₀.₉Al₀.₁O₁.₂₉N₀.₁₄ on 4H-SiC", "family": "amorphous insulators on GaN and silicon carbide", "design": {"channel": "4H-SiC", "host": "Y", "guest": "Al", "share": 0.1, "nitrogen": 0.1}, "what": "one periodic stack of amorphous Y₀.₉Al₀.₁O₁.₂₉N₀.₁₄ and 4H-SiC(0001), with two interfaces", "formula": "Al4Y35C120H24N7O60Si120", "method": "Quenched from the melt with the learned potential PET-MAD, and partly relaxed in r²SCAN with the channel's inner planes held. The barriers use this stack's line-up, HSE06 edges for the channel, and dielectric-dependent PBE0 edges for the vibrating glass. The channel is two mirrored halves, whose backs are capped with hydrogen and face each other across a gap.", "check_against_measurements": {"summary": "Barriers for holes were compared with 18 photoemission values from three groups, mostly of simple oxides on GaN. A change of insulator within one group's values was 0.63 eV off, against 1.03 eV for predicting no change, but among the metal oxides alone it was hardly better than predicting no change. Barriers for electrons failed the same check (1.6 eV off, no better than no change), and oxynitrides, the interface's own dipole and the other properties are unchecked.", "properties": {"barrier for holes": {"bar": "missed, with an error in a change of 0.63 eV, where 0.5 was allowed and predicting no change gives 1.03", "least_change_taken_as_resolved": "0.65 eV"}}, "failed": {"barrier for electrons": "an error in a change of 1.63 eV, against a bar of 0.50 and 1.60 for predicting no change"}}, "known_limit": "Against 12 measured cases on GaN and SiC, ten of this method's conduction edges were within about 0.8 eV, as often high as low. MgO's was about 3 eV too low, and that of an oxide of Al and Ti 1.5 eV too high. So a change in the barrier for electrons between insulators was no better than predicting none.", "caveats": ["By our own rule, a cell is partly crystallised if its cations' strongest Bragg peak is over half a perfect crystal's. Glassy ones have 0.15 to 0.4 of it, and some lie between.", "The hybrid's gaps of these glasses can miss those of real films by about 2 eV either way. Silica's is 9.9 eV against a measured 8.9 (Afanas'ev and Stesmans, 2000), and MgO's barriers on GaN are 2.3 eV for holes and 0.1 for electrons, against a measured 1.2 and 2.8 (Supardan and colleagues, 2019)."], "quench_ps": 13.8, "partly_crystallised": false, "strongest_bragg_peak_of_the_cations": 0.319, "barriers_ev": {"electrons": -0.641, "holes": 1.874}, "r2scan_gap_at_one_k_point_ev": 1.675, "largest_force_left_ev_angstrom": 0.093, "structure_from_learned_potential": {"lattice_angstrom": [[9.228, 5.328, 0.0], [-9.228, 5.328, 0.0], [0.0, 0.0, 45.402]], "sites_fractional": [["Si", 0.0007, 0.5025, 0.6054], ["Si", 0.1676, 0.8384, 0.6038], ["Si", 0.0043, 0.0018, 0.6032], ["Si", 0.1646, 0.3327, 0.6041], ["Si", 0.3315, 0.6699, 0.604], ["Si", 0.3372, 0.1684, 0.6026], ["Si", 0.4993, 0.5025, 0.6018], ["Si", 0.6672, 0.8331, 0.6026], ["Si", 0.5014, 0.0043, 0.6025], ["Si", 0.6663, 0.337, 0.6058], ["Si", 0.8353, 0.6714, 0.605], ["Si", 0.8303, 0.1625, 0.6062], ["C", 0.1659, 0.6686, 0.5904], ["C", 0.3343, 0.0016, 0.5889], ["C", 0.1695, 0.1698, 0.5898], ["C", 0.3302, 0.5018, 0.5901], ["C", 0.4993, 0.8345, 0.5899], ["C", 0.5021, 0.3359, 0.5895], ["C", 0.6682, 0.6676, 0.5892], ["C", 0.8352, 0.0003, 0.5898], ["C", 0.6686, 0.1714, 0.5906], ["C", 0.8339, 0.5023, 0.5916], ["C", 0.0004, 0.8347, 0.5896], ["C", 0.9982, 0.3334, 0.5913], ["Si", 0.1663, 0.6667, 0.5486], ["Si", 0.3333, 0.0001, 0.5478], ["Si", 0.1669, 0.1673, 0.5481], ["Si", 0.3322, 0.5003, 0.5482], ["Si", 0.4996, 0.8333, 0.5481], ["Si", 0.5008, 0.3336, 0.5481], ["Si", 0.6676, 0.667, 0.548], ["Si", 0.8338, 0.0003, 0.5484], ["Si", 0.6675, 0.1682, 0.5487], ["Si", 0.8333, 0.5001, 0.5491], ["Si", 0.9996, 0.8332, 0.5483], ["Si", 0.9993, 0.3332, 0.549], ["C", 0.1667, 0.5, 0.5344], ["C", 0.3333, 0.8333, 0.5344], ["C", 0.1667, 1.0, 0.5344], ["C", 0.3333, 0.3333, 0.5344], ["C", 0.5, 0.6667, 0.5344], ["C", 0.5, 0.1667, 0.5344], ["C", 0.6667, 0.5, 0.5344], ["C", 0.8333, 0.8333, 0.5344], ["C", 0.6667, 1.0, 0.5344], ["C", 0.8333, 0.3333, 0.5344], ["C", 0.0, 0.6667, 0.5344], ["C", 0.0, 0.1667, 0.5344], ["Si", 0.1667, 0.5, 0.4927], ["Si", 0.3333, 0.8333, 0.4927], ["Si", 0.1667, 1.0, 0.4927], ["Si", 0.3333, 0.3333, 0.4927], ["Si", 0.5, 0.6667, 0.4927], ["Si", 0.5, 0.1667, 0.4927], ["Si", 0.6667, 0.5, 0.4927], ["Si", 0.8333, 0.8333, 0.4927], ["Si", 0.6667, 1.0, 0.4927], ["Si", 0.8333, 0.3333, 0.4927], ["Si", 0.0, 0.6667, 0.4927], ["Si", 0.0, 0.1667, 0.4927], ["C", 0.1667, 0.6667, 0.4788], ["C", 0.3333, 0.0, 0.4788], ["C", 0.1667, 0.1667, 0.4788], ["C", 0.3333, 0.5, 0.4788], ["C", 0.5, 0.8333, 0.4788], ["C", 0.5, 0.3333, 0.4788], ["C", 0.6667, 0.6667, 0.4788], ["C", 0.8333, 0.0, 0.4788], ["C", 0.6667, 0.1667, 0.4788], ["C", 0.8333, 0.5, 0.4788], ["C", 0.0, 0.8333, 0.4788], ["C", 0.0, 0.3333, 0.4788], ["Si", 0.1667, 0.6667, 0.4372], ["Si", 0.3333, 0.0, 0.4372], ["Si", 0.1667, 0.1667, 0.4372], ["Si", 0.3333, 0.5, 0.4372], ["Si", 0.5, 0.8333, 0.4372], ["Si", 0.5, 0.3333, 0.4372], ["Si", 0.6667, 0.6667, 0.4372], ["Si", 0.8333, 0.0, 0.4372], ["Si", 0.6667, 0.1667, 0.4372], ["Si", 0.8333, 0.5, 0.4372], ["Si", 0.0, 0.8333, 0.4372], ["Si", 0.0, 0.3333, 0.4372], ["C", 1.0, 0.5, 0.4235], ["C", 0.1667, 0.8333, 0.4235], ["C", 0.0, 0.0, 0.4235], ["C", 0.1667, 0.3333, 0.4235], ["C", 0.3333, 0.6667, 0.4235], ["C", 0.3333, 0.1667, 0.4235], ["C", 0.5, 0.5, 0.4235], ["C", 0.6667, 0.8333, 0.4235], ["C", 0.5, 1.0, 0.4235], ["C", 0.6667, 0.3333, 0.4235], ["C", 0.8333, 0.6667, 0.4235], ["C", 0.8333, 0.1667, 0.4235], ["Si", 1.0, 0.5, 0.3818], ["Si", 0.1667, 0.8333, 0.3818], ["Si", 0.0, 0.0, 0.3818], ["Si", 0.1667, 0.3333, 0.3818], ["Si", 0.3333, 0.6667, 0.3818], ["Si", 0.3333, 0.1667, 0.3818], ["Si", 0.5, 0.5, 0.3818], ["Si", 0.6667, 0.8333, 0.3818], ["Si", 0.5, 1.0, 0.3818], ["Si", 0.6667, 0.3333, 0.3818], ["Si", 0.8333, 0.6667, 0.3818], ["Si", 0.8333, 0.1667, 0.3818], ["C", 0.1667, 0.6667, 0.3679], ["C", 0.3333, 0.0, 0.3679], ["C", 0.1667, 0.1667, 0.3679], ["C", 0.3333, 0.5, 0.3679], ["C", 0.5, 0.8333, 0.3679], ["C", 0.5, 0.3333, 0.3679], ["C", 0.6667, 0.6667, 0.3679], ["C", 0.8333, 0.0, 0.3679], ["C", 0.6667, 0.1667, 0.3679], ["C", 0.8333, 0.5, 0.3679], ["C", 0.0, 0.8333, 0.3679], ["C", 0.0, 0.3333, 0.3679], ["H", 0.1667, 0.6667, 0.3443], ["H", 0.3333, 0.0, 0.3443], ["H", 0.1667, 0.1667, 0.3443], ["H", 0.3333, 0.5, 0.3443], ["H", 0.5, 0.8333, 0.3443], ["H", 0.5, 0.3333, 0.3443], ["H", 0.6667, 0.6667, 0.3443], ["H", 0.8333, 0.0, 0.3443], ["H", 0.6667, 0.1667, 0.3443], ["H", 0.8333, 0.5, 0.3443], ["H", 0.0, 0.8333, 0.3443], ["H", 0.0, 0.3333, 0.3443], ["Si", 0.001, 0.4973, 0.001], ["Si", 0.1683, 0.8279, 0.9996], ["Si", 0.9987, 0.9986, 0.9999], ["Si", 0.1647, 0.3288, 0.0029], ["Si", 0.3346, 0.6583, 0.9979], ["Si", 0.3335, 0.1632, 0.9994], ["Si", 0.5021, 0.4978, 0.0017], ["Si", 0.6684, 0.8345, 0.9973], ["Si", 0.5027, 0.9992, 0.9998], ["Si", 0.6686, 0.3328, 0.0012], ["Si", 0.8341, 0.667, 0.9983], ["Si", 0.8333, 0.1664, 0.999], ["C", 0.1693, 0.6634, 0.0136], ["C", 0.3342, 0.9976, 0.0133], ["C", 0.1669, 0.1622, 0.0144], ["C", 0.3342, 0.496, 0.0149], ["C", 0.5005, 0.8305, 0.0125], ["C", 0.4999, 0.3299, 0.0143], ["C", 0.6683, 0.6678, 0.0128], ["C", 0.8326, 0.9989, 0.0132], ["C", 0.6675, 0.1654, 0.014], ["C", 0.8348, 0.5011, 0.0138], ["C", 0.0014, 0.8319, 0.0129], ["C", 0.9988, 0.3305, 0.0146], ["Si", 0.1675, 0.6664, 0.0552], ["Si", 0.3335, 0.9996, 0.0552], ["Si", 0.1668, 0.1655, 0.0557], ["Si", 0.3337, 0.5, 0.0559], ["Si", 0.5003, 0.8328, 0.0546], ["Si", 0.4996, 0.3324, 0.0557], ["Si", 0.6672, 0.6675, 0.0549], ["Si", 0.8327, 0.9996, 0.0549], ["Si", 0.6669, 0.1661, 0.0554], ["Si", 0.8337, 0.5007, 0.0554], ["Si", 0.0001, 0.8328, 0.0549], ["Si", 0.9993, 0.3326, 0.0558], ["C", 0.1667, 0.5, 0.0692], ["C", 0.3333, 0.8333, 0.0692], ["C", 0.1667, 1.0, 0.0692], ["C", 0.3333, 0.3333, 0.0692], ["C", 0.5, 0.6667, 0.0692], ["C", 0.5, 0.1667, 0.0692], ["C", 0.6667, 0.5, 0.0692], ["C", 0.8333, 0.8333, 0.0692], ["C", 0.6667, 1.0, 0.0692], ["C", 0.8333, 0.3333, 0.0692], ["C", 0.0, 0.6667, 0.0692], ["C", 0.0, 0.1667, 0.0692], ["Si", 0.1667, 0.5, 0.1109], ["Si", 0.3333, 0.8333, 0.1109], ["Si", 0.1667, 1.0, 0.1109], ["Si", 0.3333, 0.3333, 0.1109], ["Si", 0.5, 0.6667, 0.1109], ["Si", 0.5, 0.1667, 0.1109], ["Si", 0.6667, 0.5, 0.1109], ["Si", 0.8333, 0.8333, 0.1109], ["Si", 0.6667, 1.0, 0.1109], ["Si", 0.8333, 0.3333, 0.1109], ["Si", 0.0, 0.6667, 0.1109], ["Si", 0.0, 0.1667, 0.1109], ["C", 0.1667, 0.6667, 0.1248], ["C", 0.3333, 0.0, 0.1248], ["C", 0.1667, 0.1667, 0.1248], ["C", 0.3333, 0.5, 0.1248], ["C", 0.5, 0.8333, 0.1248], ["C", 0.5, 0.3333, 0.1248], ["C", 0.6667, 0.6667, 0.1248], ["C", 0.8333, 0.0, 0.1248], ["C", 0.6667, 0.1667, 0.1248], ["C", 0.8333, 0.5, 0.1248], ["C", 0.0, 0.8333, 0.1248], ["C", 0.0, 0.3333, 0.1248], ["Si", 0.1667, 0.6667, 0.1664], ["Si", 0.3333, 0.0, 0.1664], ["Si", 0.1667, 0.1667, 0.1664], ["Si", 0.3333, 0.5, 0.1664], ["Si", 0.5, 0.8333, 0.1664], ["Si", 0.5, 0.3333, 0.1664], ["Si", 0.6667, 0.6667, 0.1664], ["Si", 0.8333, 0.0, 0.1664], ["Si", 0.6667, 0.1667, 0.1664], ["Si", 0.8333, 0.5, 0.1664], ["Si", 0.0, 0.8333, 0.1664], ["Si", 0.0, 0.3333, 0.1664], ["C", 1.0, 0.5, 0.1801], ["C", 0.1667, 0.8333, 0.1801], ["C", 0.0, 0.0, 0.1801], ["C", 0.1667, 0.3333, 0.1801], ["C", 0.3333, 0.6667, 0.1801], ["C", 0.3333, 0.1667, 0.1801], ["C", 0.5, 0.5, 0.1801], ["C", 0.6667, 0.8333, 0.1801], ["C", 0.5, 1.0, 0.1801], ["C", 0.6667, 0.3333, 0.1801], ["C", 0.8333, 0.6667, 0.1801], ["C", 0.8333, 0.1667, 0.1801], ["Si", 1.0, 0.5, 0.2218], ["Si", 0.1667, 0.8333, 0.2218], ["Si", 0.0, 0.0, 0.2218], ["Si", 0.1667, 0.3333, 0.2218], ["Si", 0.3333, 0.6667, 0.2218], ["Si", 0.3333, 0.1667, 0.2218], ["Si", 0.5, 0.5, 0.2218], ["Si", 0.6667, 0.8333, 0.2218], ["Si", 0.5, 1.0, 0.2218], ["Si", 0.6667, 0.3333, 0.2218], ["Si", 0.8333, 0.6667, 0.2218], ["Si", 0.8333, 0.1667, 0.2218], ["C", 0.1667, 0.6667, 0.2357], ["C", 0.3333, 0.0, 0.2357], ["C", 0.1667, 0.1667, 0.2357], ["C", 0.3333, 0.5, 0.2357], ["C", 0.5, 0.8333, 0.2357], ["C", 0.5, 0.3333, 0.2357], ["C", 0.6667, 0.6667, 0.2357], ["C", 0.8333, 0.0, 0.2357], ["C", 0.6667, 0.1667, 0.2357], ["C", 0.8333, 0.5, 0.2357], ["C", 0.0, 0.8333, 0.2357], ["C", 0.0, 0.3333, 0.2357], ["H", 0.1667, 0.6667, 0.2593], ["H", 0.3333, 0.0, 0.2593], ["H", 0.1667, 0.1667, 0.2593], ["H", 0.3333, 0.5, 0.2593], ["H", 0.5, 0.8333, 0.2593], ["H", 0.5, 0.3333, 0.2593], ["H", 0.6667, 0.6667, 0.2593], ["H", 0.8333, 0.0, 0.2593], ["H", 0.6667, 0.1667, 0.2593], ["H", 0.8333, 0.5, 0.2593], ["H", 0.0, 0.8333, 0.2593], ["H", 0.0, 0.3333, 0.2593], ["Y", 0.6151, 0.4235, 0.8647], ["Y", 0.3356, 0.5019, 0.6694], ["O", 0.2512, 0.2573, 0.7771], ["O", 0.1681, 0.8457, 0.6392], ["O", 0.6863, 0.9609, 0.7022], ["Y", 0.7399, 0.1166, 0.7419], ["O", 0.5758, 0.5783, 0.8848], ["O", 0.1761, 0.8265, 0.9632], ["O", 0.0108, 0.5715, 0.8339], ["Y", 0.1908, 0.1516, 0.6712], ["O", 0.7395, 0.8926, 0.8945], ["O", 0.8942, 0.1215, 0.8373], ["O", 0.3639, 0.0194, 0.8072], ["Y", 0.552, 0.7586, 0.8625], ["Y", 0.5129, 0.8554, 0.6683], ["O", 0.8308, 0.6742, 0.6412], ["O", 0.1284, 0.9404, 0.7668], ["O", 0.1676, 0.5175, 0.6986], ["O", 0.0554, 0.4222, 0.7877], ["O", 0.3199, 0.3964, 0.9169], ["O", 0.0593, 0.0448, 0.8991], ["O", 0.2579, 0.0941, 0.7145], ["O", 0.6534, 0.3429, 0.6428], ["Y", 0.8304, 0.42, 0.7989], ["O", 0.7431, 0.7646, 0.8356], ["O", 0.8337, 0.1692, 0.9633], ["O", 0.9982, 0.4884, 0.965], ["O", 0.0091, 0.509, 0.642], ["Y", 0.6538, 0.6362, 0.7971], ["Y", 0.9059, 0.938, 0.8605], ["Y", 0.104, 0.8102, 0.8026], ["Y", 0.3563, 0.8242, 0.9352], ["O", 0.5049, 0.0065, 0.9633], ["Y", 0.5208, 0.1785, 0.9338], ["O", 0.5122, 0.568, 0.7572], ["Y", 0.2263, 0.5798, 0.8177], ["O", 0.0795, 0.8905, 0.8462], ["O", 0.6618, 0.828, 0.6385], ["Al", 0.8909, 0.6821, 0.7371], ["N", 0.333, 0.1717, 0.9604], ["Al", 0.3282, 0.3354, 0.952], ["O", 0.1683, 0.322, 0.9666], ["Al", 0.6937, 0.3655, 0.7315], ["O", 0.6287, 0.4374, 0.8147], ["O", 0.161, 0.3804, 0.8451], ["Y", 0.6146, 0.766, 0.7307], ["O", 0.1645, 0.3292, 0.6414], ["Y", 0.1174, 0.7353, 0.8722], ["N", 0.063, 0.7103, 0.7213], ["Y", 0.9593, 0.3749, 0.8693], ["Y", 0.4735, 0.8923, 0.7976], ["O", 0.6563, 0.2254, 0.7071], ["N", 0.0164, 0.1591, 0.6973], ["O", 0.4167, 0.3564, 0.6885], ["O", 0.6744, 0.8391, 0.9608], ["Y", 0.1424, 0.466, 0.9332], ["Y", 0.2747, 0.9118, 0.7354], ["Y", 0.153, 0.9807, 0.9351], ["Y", 0.8677, 0.0444, 0.9307], ["O", 0.5031, 0.0101, 0.6386], ["O", 0.8714, 0.6397, 0.7774], ["Al", 0.7339, 0.1288, 0.8299], ["Y", 0.8437, 0.9773, 0.6675], ["O", 0.3553, 0.8948, 0.6917], ["O", 0.3462, 0.1655, 0.6385], ["Y", 0.0929, 0.5391, 0.7429], ["O", 0.2383, 0.7284, 0.7771], ["O", 0.9964, 0.0012, 0.9636], ["N", 0.0255, 0.5531, 0.9027], ["Y", 0.3994, 0.0254, 0.8573], ["O", 0.4682, 0.6854, 0.8145], ["N", 0.3268, 0.9798, 0.9042], ["O", 0.6713, 0.3351, 0.9652], ["N", 0.8259, 0.1476, 0.6434], ["O", 0.7546, 0.2923, 0.8446], ["O", 0.0124, 0.2663, 0.9031], ["Y", 0.3918, 0.3536, 0.7362], ["O", 0.0213, 0.008, 0.6392], ["Y", 0.1404, 0.7023, 0.673], ["O", 0.843, 0.8184, 0.7321], ["Y", 0.6577, 0.5327, 0.6689], ["O", 0.5341, 0.6638, 0.6898], ["O", 0.4931, 0.4835, 0.9651], ["Y", 0.5389, 0.6517, 0.9296], ["O", 0.5405, 0.9089, 0.753], ["O", 0.4114, 0.716, 0.9012], ["O", 0.5801, 0.9803, 0.8443], ["O", 0.2933, 0.786, 0.8423], ["Y", 0.2105, 0.2645, 0.88], ["Y", 0.0367, 0.0372, 0.7377], ["O", 0.9133, 0.1005, 0.7651], ["Y", 0.0525, 0.2288, 0.7995], ["O", 0.494, 0.5065, 0.6374], ["Y", 0.4225, 0.2381, 0.8001], ["O", 0.6719, 0.348, 0.904], ["O", 0.6984, 0.1496, 0.793], ["O", 0.739, 0.5345, 0.7167], ["N", 0.3348, 0.6392, 0.9608], ["O", 0.8325, 0.6653, 0.9623], ["Y", 0.9713, 0.3193, 0.6709], ["O", 0.3945, 0.2394, 0.8528], ["Y", 0.8432, 0.5038, 0.936], ["Y", 0.4937, 0.1522, 0.6711], ["O", 0.8485, 0.3797, 0.7491], ["O", 0.5437, 0.3003, 0.7564], ["O", 0.3294, 0.6738, 0.6415]]}, "structure_after_r2scan": {"lattice_angstrom": [[9.228, 5.328, 0.0], [-9.228, 5.328, 0.0], [0.0, 0.0, 45.402]], "sites_fractional": [["Si", 0.0001, 0.5025, 0.605], ["Si", 0.1669, 0.8383, 0.6036], ["Si", 0.0028, 0.0007, 0.6032], ["Si", 0.164, 0.3323, 0.6039], ["Si", 0.3309, 0.6699, 0.6038], ["Si", 0.3362, 0.1682, 0.6023], ["Si", 0.4986, 0.5025, 0.6017], ["Si", 0.6665, 0.8328, 0.6027], ["Si", 0.5004, 0.0042, 0.6022], ["Si", 0.6655, 0.3373, 0.6053], ["Si", 0.8345, 0.6707, 0.6047], ["Si", 0.8298, 0.163, 0.606], ["C", 0.1655, 0.6687, 0.5904], ["C", 0.3337, 0.0015, 0.5888], ["C", 0.1682, 0.1689, 0.5899], ["C", 0.3299, 0.5017, 0.5902], ["C", 0.4991, 0.8347, 0.59], ["C", 0.5011, 0.3362, 0.5894], ["C", 0.6673, 0.6676, 0.5893], ["C", 0.8343, 0.0001, 0.59], ["C", 0.6677, 0.1712, 0.5905], ["C", 0.8335, 0.5021, 0.5913], ["C", 0.9996, 0.8343, 0.5896], ["C", 0.998, 0.3336, 0.5912], ["Si", 0.1662, 0.6668, 0.5485], ["Si", 0.3332, 0.0, 0.5478], ["Si", 0.1668, 0.1671, 0.5481], ["Si", 0.3321, 0.5002, 0.5482], ["Si", 0.4995, 0.8333, 0.5482], ["Si", 0.5007, 0.3336, 0.548], ["Si", 0.6675, 0.667, 0.548], ["Si", 0.8336, 0.0, 0.5484], ["Si", 0.6674, 0.1682, 0.5487], ["Si", 0.8332, 0.5, 0.5489], ["Si", 0.9994, 0.8331, 0.5482], ["Si", 0.9992, 0.3331, 0.5489], ["C", 0.1667, 0.5, 0.5344], ["C", 0.3333, 0.8333, 0.5344], ["C", 0.1667, 1.0, 0.5344], ["C", 0.3333, 0.3333, 0.5344], ["C", 0.5, 0.6667, 0.5344], ["C", 0.5, 0.1667, 0.5344], ["C", 0.6667, 0.5, 0.5344], ["C", 0.8333, 0.8333, 0.5344], ["C", 0.6667, 1.0, 0.5344], ["C", 0.8333, 0.3333, 0.5344], ["C", 0.0, 0.6667, 0.5344], ["C", 0.0, 0.1667, 0.5344], ["Si", 0.1667, 0.5, 0.4927], ["Si", 0.3333, 0.8333, 0.4927], ["Si", 0.1667, 1.0, 0.4927], ["Si", 0.3333, 0.3333, 0.4927], ["Si", 0.5, 0.6667, 0.4927], ["Si", 0.5, 0.1667, 0.4927], ["Si", 0.6667, 0.5, 0.4927], ["Si", 0.8333, 0.8333, 0.4927], ["Si", 0.6667, 1.0, 0.4927], ["Si", 0.8333, 0.3333, 0.4927], ["Si", 0.0, 0.6667, 0.4927], ["Si", 0.0, 0.1667, 0.4927], ["C", 0.1667, 0.6667, 0.4788], ["C", 0.3333, 0.0, 0.4788], ["C", 0.1667, 0.1667, 0.4788], ["C", 0.3333, 0.5, 0.4788], ["C", 0.5, 0.8333, 0.4788], ["C", 0.5, 0.3333, 0.4788], ["C", 0.6667, 0.6667, 0.4788], ["C", 0.8333, 0.0, 0.4788], ["C", 0.6667, 0.1667, 0.4788], ["C", 0.8333, 0.5, 0.4788], ["C", 0.0, 0.8333, 0.4788], ["C", 0.0, 0.3333, 0.4788], ["Si", 0.1667, 0.6667, 0.4372], ["Si", 0.3333, 0.0, 0.4372], ["Si", 0.1667, 0.1667, 0.4372], ["Si", 0.3333, 0.5, 0.4372], ["Si", 0.5, 0.8333, 0.4372], ["Si", 0.5, 0.3333, 0.4372], ["Si", 0.6667, 0.6667, 0.4372], ["Si", 0.8333, 0.0, 0.4372], ["Si", 0.6667, 0.1667, 0.4372], ["Si", 0.8333, 0.5, 0.4372], ["Si", 0.0, 0.8333, 0.4372], ["Si", 0.0, 0.3333, 0.4372], ["C", 1.0, 0.5, 0.4235], ["C", 0.1667, 0.8333, 0.4235], ["C", 0.0, 0.0, 0.4235], ["C", 0.1667, 0.3333, 0.4235], ["C", 0.3333, 0.6667, 0.4235], ["C", 0.3333, 0.1667, 0.4235], ["C", 0.5, 0.5, 0.4235], ["C", 0.6667, 0.8333, 0.4235], ["C", 0.5, 1.0, 0.4235], ["C", 0.6667, 0.3333, 0.4235], ["C", 0.8333, 0.6667, 0.4235], ["C", 0.8333, 0.1667, 0.4235], ["Si", 1.0, 0.5, 0.3818], ["Si", 0.1667, 0.8333, 0.3818], ["Si", 0.0, 0.0, 0.3818], ["Si", 0.1667, 0.3333, 0.3818], ["Si", 0.3333, 0.6667, 0.3818], ["Si", 0.3333, 0.1667, 0.3818], ["Si", 0.5, 0.5, 0.3818], ["Si", 0.6667, 0.8333, 0.3818], ["Si", 0.5, 1.0, 0.3818], ["Si", 0.6667, 0.3333, 0.3818], ["Si", 0.8333, 0.6667, 0.3818], ["Si", 0.8333, 0.1667, 0.3818], ["C", 0.1667, 0.6667, 0.3679], ["C", 0.3333, 0.0, 0.3679], ["C", 0.1667, 0.1667, 0.3679], ["C", 0.3333, 0.5, 0.3679], ["C", 0.5, 0.8333, 0.3679], ["C", 0.5, 0.3333, 0.3679], ["C", 0.6667, 0.6667, 0.3679], ["C", 0.8333, 0.0, 0.3679], ["C", 0.6667, 0.1667, 0.3679], ["C", 0.8333, 0.5, 0.3679], ["C", 0.0, 0.8333, 0.3679], ["C", 0.0, 0.3333, 0.3679], ["H", 0.1667, 0.6667, 0.3443], ["H", 0.3333, 0.0, 0.3443], ["H", 0.1667, 0.1667, 0.3443], ["H", 0.3333, 0.5, 0.3443], ["H", 0.5, 0.8333, 0.3443], ["H", 0.5, 0.3333, 0.3443], ["H", 0.6667, 0.6667, 0.3443], ["H", 0.8333, 0.0, 0.3443], ["H", 0.6667, 0.1667, 0.3443], ["H", 0.8333, 0.5, 0.3443], ["H", 0.0, 0.8333, 0.3443], ["H", 0.0, 0.3333, 0.3443], ["Si", 0.0, 0.4972, 0.0011], ["Si", 0.167, 0.8279, 0.9998], ["Si", 0.9979, 0.9985, 0.0003], ["Si", 0.1642, 0.3289, 0.0027], ["Si", 0.3333, 0.658, 0.9978], ["Si", 0.3329, 0.1634, 0.9995], ["Si", 0.5013, 0.4976, 0.0016], ["Si", 0.6676, 0.8341, 0.9975], ["Si", 0.5017, 0.9985, 0.9997], ["Si", 0.6676, 0.3323, 0.0012], ["Si", 0.8333, 0.6667, 0.9983], ["Si", 0.8328, 0.1666, 0.9989], ["C", 0.1683, 0.6634, 0.0134], ["C", 0.3336, 0.9973, 0.0131], ["C", 0.1662, 0.1626, 0.0143], ["C", 0.3337, 0.4959, 0.0147], ["C", 0.4998, 0.8304, 0.0123], ["C", 0.4998, 0.3302, 0.0142], ["C", 0.6674, 0.6673, 0.0126], ["C", 0.832, 0.999, 0.0131], ["C", 0.6666, 0.1649, 0.0138], ["C", 0.8339, 0.5006, 0.0137], ["C", 0.0006, 0.8317, 0.0129], ["C", 0.9986, 0.3307, 0.0144], ["Si", 0.1674, 0.6662, 0.0551], ["Si", 0.3334, 0.9997, 0.0551], ["Si", 0.1667, 0.1656, 0.0557], ["Si", 0.3335, 0.4999, 0.0558], ["Si", 0.4999, 0.8326, 0.0546], ["Si", 0.4995, 0.3323, 0.0557], ["Si", 0.667, 0.6673, 0.0549], ["Si", 0.8325, 0.9996, 0.055], ["Si", 0.6667, 0.166, 0.0554], ["Si", 0.8335, 0.5006, 0.0554], ["Si", 0.9998, 0.8326, 0.055], ["Si", 0.9993, 0.3325, 0.0557], ["C", 0.1667, 0.5, 0.0692], ["C", 0.3333, 0.8333, 0.0692], ["C", 0.1667, 1.0, 0.0692], ["C", 0.3333, 0.3333, 0.0692], ["C", 0.5, 0.6667, 0.0692], ["C", 0.5, 0.1667, 0.0692], ["C", 0.6667, 0.5, 0.0692], ["C", 0.8333, 0.8333, 0.0692], ["C", 0.6667, 1.0, 0.0692], ["C", 0.8333, 0.3333, 0.0692], ["C", 0.0, 0.6667, 0.0692], ["C", 0.0, 0.1667, 0.0692], ["Si", 0.1667, 0.5, 0.1109], ["Si", 0.3333, 0.8333, 0.1109], ["Si", 0.1667, 1.0, 0.1109], ["Si", 0.3333, 0.3333, 0.1109], ["Si", 0.5, 0.6667, 0.1109], ["Si", 0.5, 0.1667, 0.1109], ["Si", 0.6667, 0.5, 0.1109], ["Si", 0.8333, 0.8333, 0.1109], ["Si", 0.6667, 1.0, 0.1109], ["Si", 0.8333, 0.3333, 0.1109], ["Si", 0.0, 0.6667, 0.1109], ["Si", 0.0, 0.1667, 0.1109], ["C", 0.1667, 0.6667, 0.1248], ["C", 0.3333, 0.0, 0.1248], ["C", 0.1667, 0.1667, 0.1248], ["C", 0.3333, 0.5, 0.1248], ["C", 0.5, 0.8333, 0.1248], ["C", 0.5, 0.3333, 0.1248], ["C", 0.6667, 0.6667, 0.1248], ["C", 0.8333, 0.0, 0.1248], ["C", 0.6667, 0.1667, 0.1248], ["C", 0.8333, 0.5, 0.1248], ["C", 0.0, 0.8333, 0.1248], ["C", 0.0, 0.3333, 0.1248], ["Si", 0.1667, 0.6667, 0.1664], ["Si", 0.3333, 0.0, 0.1664], ["Si", 0.1667, 0.1667, 0.1664], ["Si", 0.3333, 0.5, 0.1664], ["Si", 0.5, 0.8333, 0.1664], ["Si", 0.5, 0.3333, 0.1664], ["Si", 0.6667, 0.6667, 0.1664], ["Si", 0.8333, 0.0, 0.1664], ["Si", 0.6667, 0.1667, 0.1664], ["Si", 0.8333, 0.5, 0.1664], ["Si", 0.0, 0.8333, 0.1664], ["Si", 0.0, 0.3333, 0.1664], ["C", 1.0, 0.5, 0.1801], ["C", 0.1667, 0.8333, 0.1801], ["C", 0.0, 0.0, 0.1801], ["C", 0.1667, 0.3333, 0.1801], ["C", 0.3333, 0.6667, 0.1801], ["C", 0.3333, 0.1667, 0.1801], ["C", 0.5, 0.5, 0.1801], ["C", 0.6667, 0.8333, 0.1801], ["C", 0.5, 1.0, 0.1801], ["C", 0.6667, 0.3333, 0.1801], ["C", 0.8333, 0.6667, 0.1801], ["C", 0.8333, 0.1667, 0.1801], ["Si", 1.0, 0.5, 0.2218], ["Si", 0.1667, 0.8333, 0.2218], ["Si", 0.0, 0.0, 0.2218], ["Si", 0.1667, 0.3333, 0.2218], ["Si", 0.3333, 0.6667, 0.2218], ["Si", 0.3333, 0.1667, 0.2218], ["Si", 0.5, 0.5, 0.2218], ["Si", 0.6667, 0.8333, 0.2218], ["Si", 0.5, 1.0, 0.2218], ["Si", 0.6667, 0.3333, 0.2218], ["Si", 0.8333, 0.6667, 0.2218], ["Si", 0.8333, 0.1667, 0.2218], ["C", 0.1667, 0.6667, 0.2357], ["C", 0.3333, 0.0, 0.2357], ["C", 0.1667, 0.1667, 0.2357], ["C", 0.3333, 0.5, 0.2357], ["C", 0.5, 0.8333, 0.2357], ["C", 0.5, 0.3333, 0.2357], ["C", 0.6667, 0.6667, 0.2357], ["C", 0.8333, 0.0, 0.2357], ["C", 0.6667, 0.1667, 0.2357], ["C", 0.8333, 0.5, 0.2357], ["C", 0.0, 0.8333, 0.2357], ["C", 0.0, 0.3333, 0.2357], ["H", 0.1667, 0.6667, 0.2593], ["H", 0.3333, 0.0, 0.2593], ["H", 0.1667, 0.1667, 0.2593], ["H", 0.3333, 0.5, 0.2593], ["H", 0.5, 0.8333, 0.2593], ["H", 0.5, 0.3333, 0.2593], ["H", 0.6667, 0.6667, 0.2593], ["H", 0.8333, 0.0, 0.2593], ["H", 0.6667, 0.1667, 0.2593], ["H", 0.8333, 0.5, 0.2593], ["H", 0.0, 0.8333, 0.2593], ["H", 0.0, 0.3333, 0.2593], ["Y", 0.6099, 0.4226, 0.865], ["Y", 0.3322, 0.5011, 0.669], ["O", 0.243, 0.2596, 0.7763], ["O", 0.1687, 0.8472, 0.639], ["O", 0.6819, 0.9644, 0.7023], ["Y", 0.7314, 0.1186, 0.7422], ["O", 0.5838, 0.586, 0.8849], ["O", 0.1736, 0.8268, 0.9632], ["O", 0.0023, 0.5741, 0.8337], ["Y", 0.1882, 0.1504, 0.6705], ["O", 0.7349, 0.8993, 0.8941], ["O", 0.8872, 0.1265, 0.8371], ["O", 0.3568, 0.0215, 0.8065], ["Y", 0.5493, 0.7609, 0.8628], ["Y", 0.5093, 0.8548, 0.668], ["O", 0.8297, 0.6723, 0.6409], ["O", 0.1197, 0.9404, 0.7664], ["O", 0.1658, 0.518, 0.6989], ["O", 0.0483, 0.4248, 0.7876], ["O", 0.3201, 0.3931, 0.9163], ["O", 0.0519, 0.0425, 0.8996], ["O", 0.251, 0.0924, 0.7141], ["O", 0.6529, 0.3437, 0.6423], ["Y", 0.8228, 0.4226, 0.7988], ["O", 0.7403, 0.7755, 0.8344], ["O", 0.8331, 0.1707, 0.9631], ["O", 0.996, 0.4886, 0.9649], ["O", 0.0085, 0.5082, 0.6417], ["Y", 0.6482, 0.6393, 0.7971], ["Y", 0.8996, 0.9448, 0.8604], ["Y", 0.0976, 0.8124, 0.8024], ["Y", 0.3504, 0.8217, 0.9352], ["O", 0.5023, 0.0037, 0.9628], ["Y", 0.5194, 0.1771, 0.9343], ["O", 0.508, 0.5711, 0.7573], ["Y", 0.2179, 0.581, 0.8181], ["O", 0.0741, 0.8977, 0.8456], ["O", 0.6613, 0.8284, 0.6388], ["Al", 0.8856, 0.6856, 0.7367], ["N", 0.3324, 0.1715, 0.9603], ["Al", 0.3277, 0.3355, 0.9517], ["O", 0.1682, 0.3225, 0.9662], ["Al", 0.6885, 0.3693, 0.7316], ["O", 0.6215, 0.4411, 0.8149], ["O", 0.1539, 0.383, 0.8452], ["Y", 0.6119, 0.7691, 0.7304], ["O", 0.1629, 0.329, 0.6412], ["Y", 0.1093, 0.7413, 0.8721], ["N", 0.0557, 0.7102, 0.7206], ["Y", 0.953, 0.3777, 0.8695], ["Y", 0.4641, 0.8918, 0.7979], ["O", 0.6501, 0.2286, 0.7072], ["N", 0.0168, 0.1627, 0.6966], ["O", 0.4126, 0.3555, 0.6884], ["O", 0.674, 0.839, 0.9608], ["Y", 0.1388, 0.4654, 0.9337], ["Y", 0.2662, 0.9124, 0.7348], ["Y", 0.1506, 0.9809, 0.9356], ["Y", 0.8643, 0.0417, 0.9317], ["O", 0.5016, 0.01, 0.6384], ["O", 0.8646, 0.6422, 0.7769], ["Al", 0.7261, 0.1324, 0.8299], ["Y", 0.8415, 0.9795, 0.6677], ["O", 0.3511, 0.8911, 0.6921], ["O", 0.3457, 0.167, 0.6383], ["Y", 0.0867, 0.5417, 0.7425], ["O", 0.2316, 0.7301, 0.7772], ["O", 0.996, 0.0012, 0.9638], ["N", 0.024, 0.5587, 0.9025], ["Y", 0.3918, 0.028, 0.857], ["O", 0.4598, 0.6853, 0.8152], ["N", 0.3208, 0.9774, 0.9036], ["O", 0.6689, 0.3339, 0.9651], ["N", 0.8252, 0.1492, 0.6433], ["O", 0.7478, 0.2962, 0.8446], ["O", 0.0104, 0.2695, 0.9027], ["Y", 0.3886, 0.3588, 0.7359], ["O", 0.0166, 0.0052, 0.6394], ["Y", 0.1377, 0.7022, 0.6723], ["O", 0.8411, 0.8238, 0.731], ["Y", 0.6563, 0.534, 0.6684], ["O", 0.5285, 0.6647, 0.6899], ["O", 0.4914, 0.4833, 0.9648], ["Y", 0.5373, 0.6528, 0.9302], ["O", 0.5391, 0.9081, 0.7541], ["O", 0.4089, 0.7144, 0.9011], ["O", 0.5724, 0.982, 0.8438], ["O", 0.2821, 0.7894, 0.8416], ["Y", 0.2022, 0.2632, 0.8802], ["Y", 0.0335, 0.0435, 0.7376], ["O", 0.907, 0.1051, 0.7645], ["Y", 0.0446, 0.2314, 0.7992], ["O", 0.4931, 0.5071, 0.6375], ["Y", 0.4146, 0.2404, 0.7999], ["O", 0.6681, 0.3448, 0.9036], ["O", 0.6941, 0.1572, 0.793], ["O", 0.7319, 0.5375, 0.7168], ["N", 0.333, 0.6388, 0.9604], ["O", 0.8314, 0.6651, 0.9621], ["Y", 0.9681, 0.321, 0.6707], ["O", 0.3882, 0.242, 0.8524], ["Y", 0.8392, 0.5024, 0.9365], ["Y", 0.4942, 0.1546, 0.67], ["O", 0.8433, 0.3835, 0.749], ["O", 0.5383, 0.3037, 0.7564], ["O", 0.3277, 0.6733, 0.6413]]}, "definitions": "The barrier for holes is the channel's valence edge less the insulator's, and that for electrons is the insulator's conduction edge less the channel's. By our own rule, the glass's valence edge passes over one filled level for every 20 anions, which in oxides usually puts it 0.2 to 0.7 eV under the highest, and with nitrogen can put it further. Its conduction edge passes over up to as many empty levels that are spread over fewer than ten atoms.", "run_times": ["r²SCAN and HSE06 on the channel's crystal (8 atoms): 8 s on 16 vCPUs (Intel Xeon).", "melt, quench and vibrations of the glass with PET-MAD, 6 runs (102 atoms): 2,428 to 3,088 s each on 4 vCPUs (AMD EPYC).", "r²SCAN relaxation of the glass in the DFT code, 6 runs (102 atoms): 143 to 915 s each on 16 vCPUs (AMD EPYC, Intel Xeon).", "levels of the glass in the DFT code, once with HSE06 and twice with dielectric-dependent PBE0, 6 runs (102 atoms): 200 to 409 s each on 16 vCPUs (AMD EPYC, Intel Xeon).", "melt and quench of the insulator on the channel with PET-MAD, 10 runs (274 atoms): 835 to 1,970 s each on 16 vCPUs (AMD EPYC, Intel Xeon).", "r²SCAN relaxation of the stack in the DFT code, 10 runs (370 atoms): 200 to 392 s each on 16 vCPUs (AMD EPYC, Intel Xeon)."]}